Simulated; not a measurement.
{"formula": "Fe5O8", "space_group": "C2/m", "property": "Bader charges", "method": {"name": "r²SCAN+U (U = 2.5 eV on Fe), with Bader's analysis of the density", "program": "our DFT code", "known_error": "In our tests on over 100 crystals, our DFT code's and VASP's mean charges of an element differed by 0.01 e in the median, and by about 0.3 e at most, in perchlorates, where our DFT code's match a calculation with all the electrons."}, "notes": ["Sites are numbered by element in the order of the structure's list, and are given only where an element's atoms differ by 0.05 e or more.", "A Bader charge is not an oxidation state: in a salt it's usually smaller, and in an alloy it also counts how the atoms share the space.", "Our own script averages the atoms' charges, and gives any maximum of the density on a bond between two like atoms of a non-metal or metalloid to those atoms.", "The remaining notes are on the crystal's structure and ground state.", "In our tests on oxides, the gap in r²SCAN with a U missed measured ones by 0.5 eV on average, and was about as often too wide as too narrow.", "r²SCAN+U can choose the wrong magnetic order, or give one to a crystal that really has none."], "caution": "The crystal's structure or ground state is in some doubt; see the notes after the results.", "structure": {"cell": {"a": 9.654, "b": 5.815, "c": 5.033, "beta": 96.66}, "sites": [["Fe", "2a", 0, 0, 0], ["Fe", "4h", 0, 0.2582, 0.5], ["Fe", "4i", 0.2924, 0, 0.9339], ["O", "4i", 0.0996, 0, 0.3271], ["O", "4i", 0.3918, 0, 0.6438], ["O", "8j", 0.1285, 0.2293, 0.8576]], "relaxed_in": "r²SCAN+U (U = 2.5 eV on Fe)", "starting_structure": "a guess, made by putting other elements into another crystal's structure, and relaxing or resizing it with learned potentials"}, "values": {"mean_charges_e": {"Fe": 1.92, "O": -1.2}, "charges_of_unlike_sites_e": {"Fe1": 1.94, "Fe2": 1.93, "Fe3": 1.89, "O1": -1.13, "O2": -1.19, "O3": -1.24}, "mean_basin_volumes_Å3": {"Fe": 7.8, "O": 12.7}}, "ground_state": {"method": "r²SCAN+U", "program": "our DFT code", "energy_above_hull_meV_per_atom": 83, "magnetic_order": "ferrimagnetic"}, "notes_on_the_results": {"notes": ["The remaining notes are on the crystal's structure and ground state.", "The crystal's relaxation moved far from the starting structure.", "Another structure of this formula, one from the Materials Project in space group P4_332, lies 8 meV per atom below the crystal."]}, "run_times": {"this_property": ["Our DFT code, r²SCAN+U single point with Bader charges (13 atoms, 288 k-points, spin-polarised): 25 s on 16 vCPUs (AMD EPYC)."]}}